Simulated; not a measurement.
{"formula": "YCu3Ni4O12", "space_group": "Im-3", "property": "magnetic ground state among collinear orders", "method": {"name": "r²SCAN+U (U = 3 eV on Cu and 2.4 eV on Ni)", "program": "dft", "known_error": "On oxides and halides with a U in our tests, it told rightly whether a magnet has a net moment or is an antiferromagnet in 158 of 184, missed measured ordered moments by 0.3 μB on average, and gave an order to 10 of 11 that really have none. Its competing phases and elements may have used any of our builds. Put on one zero, their energies agreed within 0.13 meV per atom in nine of ten, but about one magnetic run in fifty ended in another state."}, "notes": ["The moments are spins alone, and a site's is that within a sphere whose radius is about 0.4 of its atom's shortest bond.", "The polarisation is averaged over about 0.1 eV."], "caution": "Some of these results are doubtful; see the notes after them.", "structure": {"cell": {"a": 7.186}, "sites": [["Y", "2a", 0, 0, 0], ["Cu", "6b", 0, 0.5, 0.5], ["Ni", "8c", 0.25, 0.25, 0.25], ["O", "24g", 0, 0.171, 0.3058]], "relaxed_in": "r²SCAN+U (U = 3 eV on Cu and 2.4 eV on Ni)", "starting_structure": "a calculated one from the Materials Project"}, "values": {"magnetic_order": "ferromagnetic", "kind_of_order_is_decided_in_this_method": true, "net_moment_μB_per_formula_unit": 4.0, "magnetisation_T": 0.25, "site_moments_μB": {"Cu": 0.13, "Ni": 1.12, "O": -0.08}, "spin_polarisation_at_fermi_level_percent": 100, "whole_band_gap_of_the_insulating_spin_eV": 1.49, "list_of_orders": [{"order": "parallel spins", "energy_meV_per_magnetic_atom": 0}, {"order": "spins opposed in 1/6 of the Ni–Ni pairs at 3.59 Å and 1/3 at 5.08 Å", "energy_meV_per_magnetic_atom": 39}, {"order": "spins opposed in 1/3 of the Ni–Ni pairs at 3.59 Å and half at 5.08 Å", "energy_meV_per_magnetic_atom": 75}, {"order": "spins opposed in 1/3 of the Ni–Ni pairs at 3.59 Å and 2/3 at 5.08 Å", "energy_meV_per_magnetic_atom": 107}, {"order": "spins opposed in all of the Ni–Ni pairs at 3.59 Å and none at 5.08 Å", "energy_meV_per_magnetic_atom": 343}]}, "ground_state": {"method": "r²SCAN+U", "program": "dft", "energy_above_hull_meV_per_atom": 38}, "notes_on_the_results": {"notes": ["By their coarse meshes of k-points, the list's energies can be several meV off.", "This is the lowest state found from 12 collinear starts. The list's distances and energies, per Ni, are from rougher runs with fewer k-points, on the structure relaxed from parallel spins. With the two compared states relaxed and with the full k-points, the best other state lies 38 meV per Ni higher. The list leaves out further states, from +178 up.", "The Ni ions lie on a symmetry axis and, by a rough count from the net moment, may have their d level partly filled, and no run started from a Jahn–Teller distortion that alternates from ion to ion. So r²SCAN+U could have missed a gap that needs such a distortion, or an order of the orbitals or charges.", "The electrons with a U may settle in several states, and this is the lowest that a search found in this cell.", "It is a half-metal, with its gap in the minority spin.", "The crystal comes out as a metal with its U, which suits insulators: a U favours moments, and an order of charges or orbitals that would open a gap can be missed."]}}